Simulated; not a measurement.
{"formula": "Y5NiZn4", "space_group": "P4/mmm", "property": "plasma frequency and Fermi velocity", "method": {"name": "r²SCAN", "program": "The DFT code and BoltzTraP2 26.3.1", "known_error": "In our tests on 28 metals, its plasma frequencies missed the measured ones by 13% in the median and were mostly too high, most of all in the magnets Fe and FeSn, at 1.7 and 2.6 times the measured."}, "notes": ["BoltzTraP2 interpolated the bands from 264 irreducible k-points. The sums over the Fermi surface are at 300 K, without spin–orbit coupling. The plasma frequency is Drude's, unscreened. All electrons are taken to have one mean free path λ, which isn't calculated. Correlations that make electrons heavier are left out."], "structure": {"cell": {"a": 3.515, "c": 17.71}, "sites": [["Y", "1a", 0, 0, 0], ["Y", "2g", 0, 0, 0.2041], ["Y", "2g", 0, 0, 0.4085], ["Ni", "1d", 0.5, 0.5, 0.5], ["Zn", "2h", 0.5, 0.5, 0.1024], ["Zn", "2h", 0.5, 0.5, 0.3047]], "relaxed_in": "r²SCAN", "starting_structure": "a calculated one from the Alexandria database"}, "values": {"plasma_frequency_eV": 3.67, "rms_fermi_velocity_1e5_m_per_s": 3.78, "resistivity_times_mean_free_path_1e-16_ohm_m2": 15.0, "lowest_plasma_frequency_eV": 3.1, "highest_plasma_frequency_eV": 3.93, "resistivity_times_mean_free_path_along_best_axis_1e-16_ohm_m2": 13.4, "resistivity_times_mean_free_path_along_worst_axis_1e-16_ohm_m2": 19.6}, "ground_state": {"method": "r²SCAN", "program": "dft", "energy_above_hull_meV_per_atom": 13, "magnetic_order": "none"}, "notes_on_the_results": {"notes": ["The plasma frequency is 3.93 eV in the ab plane and 3.10 along c, with a root mean square of 3.67. On their own k-mesh, these sums have 0.79 states per eV and atom at the Fermi level.", "The resistivity times λ is 13.4 × 10⁻¹⁶ Ω m² in the ab plane and 19.6 along c, with a harmonic mean of 15.0."]}, "run_times": {"this_property": ["r²SCAN single point with band energies (10 atoms, 256 k-points, bands at 56 k-points): 20 s on 4 vCPUs (AMD EPYC).", "r²SCAN single point with band energies, 4 runs (10 atoms, 256 k-points): from 11 s (bands at 112 k-points) to 15 s (bands at 320 k-points) on 16 vCPUs (AMD EPYC), summing to 49 s.", "BoltzTraP2, band interpolation and Boltzmann transport, 3 runs (10 atoms, 9 bands): from 3 s (56 irreducible k-points) to 5 s (264 irreducible k-points) on 4 vCPUs (AMD EPYC), summing to 11 s.", "Together these used 15 vCPU-minutes."]}}